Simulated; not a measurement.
{"material": "Si₀.₉₀₆₂₅Sn₀.₀₉₃₇₅/Ge on Si(001)", "family": "junctions of silicon, germanium and tin", "design": {"substrate": "Si", "face": "001", "first": "Si0.90625Sn0.09375", "second": "Ge"}, "junction": "Si₀.₉₀₆₂₅Sn₀.₀₉₃₇₅/Ge on Si(001)", "substrate": "Si", "face": "001", "method": "VASP 6.6.1, with our DFT code for larger cells. Each layer is strained to the substrate's lattice and relaxed in r²SCAN+rVV10. Its band edges are HSE06's, plus the shift that spin–orbit coupling gives the valence edge in r²SCAN. A superlattice of the two, relaxed in r²SCAN, lines them up. An alloy's conduction edge is the centre of its lowest unfolded valley. An alloy's valence edge comes from the centre of its cell's three top levels, split again by the standard three-band formula, with its parents' calculated splitting under this strain and the cell's own strength of spin–orbit coupling. For the first layer, our DFT code then relaxed the small cell and several random ones of 256 atoms in r²SCAN+rVV10, under the same strain, and calculated their levels in HSE06. The random cells' mean edges take the place of the small cell's. They are lined up with that cell by the mean potential at their atoms. The two programs' energies are matched at the small cell's highest filled and lowest empty levels, and our DFT code's unfolded weights are scaled to match VASP's in the small cell. The superlattice, the spin–orbit shift and the structures that are shown are the small cell's. In each random cell, the top levels that the strain leaves within 0.1 eV of the highest are averaged and split again, and a valley's centre leaves out levels over 1 eV above its median.", "check_against_measurements": {"summary": "Against 19 measured junctions on (001), the barrier for holes missed by 0.10 eV on average, which passed narrowly. Most were measured by only one laboratory each, 17 have pure silicon as one side, and only three differ in tin, by up to 10%. The four barriers for electrons all join silicon to alloys with at most 35% germanium, so those in germanium-rich or tin alloys are unchecked, as are junctions of germanium with its tin alloys, the (110) face and the gaps.", "properties": {"barrier for holes": {"bar": "met", "least_change_taken_as_resolved": "0.2 eV"}, "barrier for electrons": {"bar": "missed, with only four measured junctions against the six needed, though those were 0.05 eV off on average", "least_change_taken_as_resolved": "0.2 eV"}}}, "limits": "The atoms are at rest and the interfaces abrupt. Each layer is taken as coherent and uniform, whether or not it could be grown so. This method's gaps are mostly too small, by up to about 0.3 eV in cubic III–V compounds, 0.5 in cubic II–VI ones and 0.9 in ZnO, so it can close a narrow gap that is really open. The random cells' standard errors are only from the scatter between them, and their edges aren't known to have converged with their size. A widely spread valley's centre is only a rough stand-in for a band edge, since real states lie below it. It depends a little on how the two programs' energies are matched, and on how far up its levels are counted. Alloys of very unlike anions can have partly localised states above their valence edge. The check against measurements was made without the larger cells, so it doesn't test that step.", "definition": "A barrier is the step in energy that a carrier meets in passing from the first layer into the second, as the mean of the superlattice's two interfaces. For electrons it is the second layer's conduction edge less the first's, and for holes the first layer's valence edge less the second's.", "barriers_eV": {"HSE06": {"electrons": 0.443, "holes": -0.699}, "HSE06 with spin–orbit coupling": {"electrons": 0.443, "holes": -0.737}}, "alignment_as_calculated": "of type II, with electrons in the first layer and holes in the second, whose edges lie 0.01 eV apart (within the method's error of touching)", "first_layer": {"material": "Si0.90625Sn0.09375", "cell": "one special quasirandom structure of 32 atoms, and 4 random cells of 256 for its edges", "unstrained_a_by_Vegards_law_A": 5.535, "mean_strain_in_plane_percent": -1.86, "strain_along_growth_axis_percent": 1.33, "mean_tensile_stress_in_plane_GPa": -3.2, "mean_bond_lengths_A": {"Si–Si": 2.35, "Si–Sn": 2.509, "Sn–Sn": 2.676}, "band_gap_eV": {"HSE06": 0.809, "HSE06 with spin–orbit coupling": 0.749}, "standard_errors_of_the_random_cells_mean_eV": {"valence_edge": 0.012, "conduction_edge": 0.001, "gap": 0.012}, "HSE06_valleys_above_conduction_edge_eV": {"Δ": [0.0, 0.0, 0.29], "X": [0.13, 0.13, 0.4], "L": [1.02, 1.02, 1.02, 1.02], "Γ": [2.01]}, "splitting_of_top_two_valence_bands_from_its_parents_under_this_strain_eV": 0.089, "small_cells_own_highest_level_above_the_valence_edge_eV": 0.15, "structure_before_relaxing": {"cell_A": [[7.682, 0.0, 0.0], [0.0, 7.682, 0.0], [0.0, 0.0, 11.267]], "symbols": ["Si", "Si", "Si", "Si", "Si", "Si", "Si", "Si", "Si", "Si", "Si", "Si", "Si", "Si", "Si", "Si", "Si", "Si", "Si", "Si", "Si", "Si", "Sn", "Si", "Si", "Si", "Si", "Si", "Si", "Sn", "Si", "Sn"], "positions_A": [[0.0, 0.0, 0.704], [1.92, 0.0, 2.113], [1.92, 1.92, 3.521], [0.0, 1.92, 4.929], [0.0, 0.0, 6.338], [1.92, 0.0, 7.746], [1.92, 1.92, 9.155], [0.0, 1.92, 10.563], [0.0, 3.841, 0.704], [1.92, 3.841, 2.113], [1.92, 5.762, 3.521], [0.0, 5.762, 4.929], [0.0, 3.841, 6.338], [1.92, 3.841, 7.746], [1.92, 5.762, 9.155], [0.0, 5.762, 10.563], [3.841, 0.0, 0.704], [5.762, 0.0, 2.113], [5.762, 1.92, 3.521], [3.841, 1.92, 4.929], [3.841, 0.0, 6.338], [5.762, 0.0, 7.746], [5.762, 1.92, 9.155], [3.841, 1.92, 10.563], [3.841, 3.841, 0.704], [5.762, 3.841, 2.113], [5.762, 5.762, 3.521], [3.841, 5.762, 4.929], [3.841, 3.841, 6.338], [5.762, 3.841, 7.746], [5.762, 5.762, 9.155], [3.841, 5.762, 10.563]]}, "structure_after_relaxing": {"cell_A": [[7.682, 0.0, 0.0], [0.0, 7.682, 0.0], [0.0, 0.0, 11.217]], "symbols": ["Si", "Si", "Si", "Si", "Si", "Si", "Si", "Si", "Si", "Si", "Si", "Si", "Si", "Si", "Si", "Si", "Si", "Si", "Si", "Si", "Si", "Si", "Sn", "Si", "Si", "Si", "Si", "Si", "Si", "Sn", "Si", "Sn"], "positions_A": [[0.041, -0.013, 0.749], [1.9, -0.006, 2.157], [1.902, 1.899, 3.499], [0.021, 1.895, 4.871], [0.025, 0.003, 6.257], [1.903, 0.017, 7.688], [1.913, 1.918, 9.124], [0.132, 1.914, 10.645], [0.021, 3.867, 0.728], [1.899, 3.847, 2.162], [1.917, 5.78, 3.488], [0.034, 5.777, 4.86], [0.136, 3.828, 6.154], [1.898, 3.816, 7.678], [1.813, 5.757, 9.001], [0.036, 5.786, 10.529], [3.807, 0.085, 0.857], [5.784, 0.016, 2.134], [5.78, 1.919, 3.529], [3.82, 1.895, 4.874], [3.82, -0.02, 6.283], [5.783, -0.07, 7.583], [5.747, 1.817, 9.237], [3.691, 1.91, 10.662], [3.82, 3.76, 0.836], [5.782, 3.823, 2.133], [5.762, 5.76, 3.507], [3.803, 5.776, 4.858], [3.7, 3.847, 6.181], [5.775, 3.918, 7.581], [5.892, 5.884, 9.099], [3.829, 5.778, 10.526]]}}, "second_layer": {"material": "Ge", "cell": "four atoms", "unstrained_a_by_Vegards_law_A": 5.65, "mean_strain_in_plane_percent": -3.86, "strain_along_growth_axis_percent": 2.84, "mean_tensile_stress_in_plane_GPa": -6.5, "mean_bond_lengths_A": {"Ge–Ge": 2.408}, "band_gap_eV": {"HSE06": 0.553, "HSE06 with spin–orbit coupling": 0.455}, "HSE06_valleys_above_conduction_edge_eV": {"Δ": [-0.0, -0.0, 0.68], "L": [0.13, 0.13, 0.13, 0.13], "X": [0.23, 0.23, 0.83], "Γ": [0.62]}, "r2SCAN_splitting_of_top_two_valence_bands_eV": 0.162, "structure_before_relaxing": {"cell_A": [[3.841, 0.0, 0.0], [0.0, 3.841, 0.0], [0.0, 0.0, 5.863]], "symbols": ["Ge", "Ge", "Ge", "Ge"], "positions_A": [[0.0, 0.0, 0.733], [1.92, 0.0, 2.199], [1.92, 1.92, 3.664], [0.0, 1.92, 5.13]]}, "structure_after_relaxing": {"cell_A": [[3.841, 0.0, 0.0], [0.0, 3.841, 0.0], [0.0, 0.0, 5.81]], "symbols": ["Ge", "Ge", "Ge", "Ge"], "positions_A": [[0.0, -0.0, 0.726], [1.92, 0.0, 2.179], [1.92, 1.92, 3.632], [-0.0, 1.92, 5.084]]}}, "superlattice_before_relaxing": {"cell_A": [[7.682, 0.0, 0.0], [0.0, 7.682, 0.0], [0.0, 0.0, 34.257]], "symbols": ["Si", "Si", "Si", "Si", "Si", "Si", "Si", "Si", "Si", "Si", "Si", "Si", "Si", "Si", "Si", "Si", "Si", "Si", "Si", "Si", "Si", "Si", "Sn", "Si", "Si", "Si", "Si", "Si", "Si", "Sn", "Si", "Sn", "Si", "Si", "Si", "Si", "Si", "Si", "Si", "Si", "Si", "Si", "Si", "Si", "Si", "Si", "Si", "Si", "Ge", "Ge", "Ge", "Ge", "Ge", "Ge", "Ge", "Ge", "Ge", "Ge", "Ge", "Ge", "Ge", "Ge", "Ge", "Ge", "Ge", "Ge", "Ge", "Ge", "Ge", "Ge", "Ge", "Ge", "Ge", "Ge", "Ge", "Ge", "Ge", "Ge", "Ge", "Ge", "Ge", "Ge", "Ge", "Ge", "Ge", "Ge", "Ge", "Ge", "Ge", "Ge", "Ge", "Ge", "Ge", "Ge", "Ge", "Ge"], "positions_A": [[0.041, 7.669, 0.749], [1.9, 7.676, 2.157], [1.902, 1.899, 3.499], [0.021, 1.895, 4.871], [0.025, 0.003, 6.257], [1.903, 0.017, 7.688], [1.913, 1.918, 9.124], [0.132, 1.914, 10.645], [0.021, 3.867, 0.728], [1.899, 3.847, 2.162], [1.917, 5.78, 3.488], [0.034, 5.777, 4.86], [0.136, 3.828, 6.154], [1.898, 3.816, 7.678], [1.813, 5.757, 9.001], [0.036, 5.786, 10.529], [3.807, 0.085, 0.857], [5.784, 0.016, 2.134], [5.78, 1.919, 3.529], [3.82, 1.895, 4.874], [3.82, 7.662, 6.283], [5.783, 7.612, 7.583], [5.747, 1.817, 9.237], [3.691, 1.91, 10.662], [3.82, 3.76, 0.836], [5.782, 3.823, 2.133], [5.762, 5.76, 3.507], [3.803, 5.776, 4.858], [3.7, 3.847, 6.181], [5.775, 3.918, 7.581], [5.892, 5.884, 9.099], [3.829, 5.778, 10.526], [0.041, 7.669, 11.966], [1.9, 7.676, 13.374], [1.902, 1.899, 14.716], [0.021, 1.895, 16.088], [0.021, 3.867, 11.946], [1.899, 3.847, 13.379], [1.917, 5.78, 14.705], [0.034, 5.777, 16.077], [3.807, 0.085, 12.074], [5.784, 0.016, 13.351], [5.78, 1.919, 14.746], [3.82, 1.895, 16.091], [3.82, 3.76, 12.054], [5.782, 3.823, 13.351], [5.762, 5.76, 14.724], [3.803, 5.776, 16.075], [0.0, 0.0, 17.552], [1.92, 0.0, 19.005], [1.92, 1.92, 20.457], [0.0, 1.92, 21.91], [0.0, 0.0, 23.362], [1.92, 0.0, 24.815], [1.92, 1.92, 26.268], [0.0, 1.92, 27.72], [0.0, 0.0, 29.173], [1.92, 0.0, 30.625], [1.92, 1.92, 32.078], [0.0, 1.92, 33.531], [0.0, 3.841, 17.552], [1.92, 3.841, 19.005], [1.92, 5.762, 20.457], [0.0, 5.762, 21.91], [0.0, 3.841, 23.362], [1.92, 3.841, 24.815], [1.92, 5.762, 26.268], [0.0, 5.762, 27.72], [0.0, 3.841, 29.173], [1.92, 3.841, 30.625], [1.92, 5.762, 32.078], [0.0, 5.762, 33.531], [3.841, 0.0, 17.552], [5.762, 0.0, 19.005], [5.762, 1.92, 20.457], [3.841, 1.92, 21.91], [3.841, 0.0, 23.362], [5.762, 0.0, 24.815], [5.762, 1.92, 26.268], [3.841, 1.92, 27.72], [3.841, 0.0, 29.173], [5.762, 0.0, 30.625], [5.762, 1.92, 32.078], [3.841, 1.92, 33.531], [3.841, 3.841, 17.552], [5.762, 3.841, 19.005], [5.762, 5.762, 20.457], [3.841, 5.762, 21.91], [3.841, 3.841, 23.362], [5.762, 3.841, 24.815], [5.762, 5.762, 26.268], [3.841, 5.762, 27.72], [3.841, 3.841, 29.173], [5.762, 3.841, 30.625], [5.762, 5.762, 32.078], [3.841, 5.762, 33.531]]}, "superlattice_after_relaxing": {"cell_A": [[7.682, 0.0, 0.0], [0.0, 7.682, 0.0], [0.0, 0.0, 34.257]], "symbols": ["Si", "Si", "Si", "Si", "Si", "Si", "Si", "Si", "Si", "Si", "Si", "Si", "Si", "Si", "Si", "Si", "Si", "Si", "Si", "Si", "Si", "Si", "Sn", "Si", "Si", "Si", "Si", "Si", "Si", "Sn", "Si", "Sn", "Si", "Si", "Si", "Si", "Si", "Si", "Si", "Si", "Si", "Si", "Si", "Si", "Si", "Si", "Si", "Si", "Ge", "Ge", "Ge", "Ge", "Ge", "Ge", "Ge", "Ge", "Ge", "Ge", "Ge", "Ge", "Ge", "Ge", "Ge", "Ge", "Ge", "Ge", "Ge", "Ge", "Ge", "Ge", "Ge", "Ge", "Ge", "Ge", "Ge", "Ge", "Ge", "Ge", "Ge", "Ge", "Ge", "Ge", "Ge", "Ge", "Ge", "Ge", "Ge", "Ge", "Ge", "Ge", "Ge", "Ge", "Ge", "Ge", "Ge", "Ge"], "positions_A": [[-0.02, 7.682, 0.75], [1.927, 7.684, 2.054], [1.937, 1.883, 3.45], [0.029, 1.888, 4.812], [0.032, 0.009, 6.23], [1.9, 0.02, 7.677], [1.912, 1.917, 9.116], [0.141, 1.911, 10.645], [-0.007, 3.835, 0.772], [1.927, 3.831, 2.115], [1.922, 5.79, 3.423], [0.054, 5.779, 4.835], [0.145, 3.818, 6.119], [1.893, 3.812, 7.666], [1.81, 5.758, 8.986], [0.041, 5.792, 10.523], [3.862, -0.004, 0.739], [5.756, -0.009, 2.14], [5.748, 1.915, 3.509], [3.814, 1.89, 4.875], [3.816, 7.657, 6.278], [5.789, 7.614, 7.567], [5.746, 1.813, 9.237], [3.681, 1.905, 10.664], [3.849, 3.839, 0.762], [5.757, 3.841, 2.145], [5.759, 5.758, 3.528], [3.786, 5.779, 4.842], [3.693, 3.849, 6.17], [5.782, 3.916, 7.563], [5.896, 5.887, 9.089], [3.824, 5.785, 10.521], [0.059, 7.668, 11.976], [1.893, 7.674, 13.441], [1.888, 1.938, 14.756], [-0.008, 1.929, 16.127], [0.027, 3.872, 11.933], [1.893, 3.858, 13.384], [1.915, 5.752, 14.774], [-0.022, 5.758, 16.093], [3.785, 0.085, 12.092], [5.787, 0.024, 13.33], [5.794, 1.925, 14.725], [3.848, 1.929, 16.067], [3.813, 3.762, 12.048], [5.786, 3.824, 13.326], [5.763, 5.763, 14.685], [3.86, 5.759, 16.084], [-0.009, -0.006, 17.507], [1.926, -0.003, 18.956], [1.922, 1.921, 20.419], [0.004, 1.92, 21.891], [0.002, 0.0, 23.355], [1.919, 0.0, 24.822], [1.92, 1.92, 26.284], [0.001, 1.919, 27.749], [0.002, -0.001, 29.214], [1.92, -0.001, 30.684], [1.92, 1.92, 32.148], [-0.012, 1.923, 33.606], [-0.014, 3.852, 17.518], [1.926, 3.847, 18.96], [1.926, 5.764, 20.427], [0.002, 5.763, 21.889], [0.001, 3.842, 23.354], [1.919, 3.841, 24.822], [1.92, 5.762, 26.284], [0.002, 5.762, 27.748], [0.004, 3.84, 29.209], [1.92, 3.839, 30.681], [1.918, 5.759, 32.146], [-0.008, 5.753, 33.611], [3.849, 0.007, 17.483], [5.755, 0.002, 18.973], [5.759, 1.919, 20.437], [3.836, 1.92, 21.894], [3.839, 0.002, 23.36], [5.762, 0.001, 24.82], [5.762, 1.92, 26.286], [3.84, 1.919, 27.749], [3.839, -0.001, 29.215], [5.762, -0.002, 30.675], [5.763, 1.925, 32.125], [3.854, 1.923, 33.602], [3.853, 3.839, 17.493], [5.755, 3.842, 18.984], [5.755, 5.765, 20.436], [3.838, 5.763, 21.9], [3.839, 3.84, 23.359], [5.762, 3.84, 24.82], [5.762, 5.762, 26.285], [3.839, 5.762, 27.748], [3.837, 3.841, 29.21], [5.763, 3.841, 30.663], [5.765, 5.753, 32.129], [3.85, 5.753, 33.601]]}, "run_times": ["r²SCAN+rVV10 relaxation of the 32-atom cell in our DFT code (32 atoms): 9 s on 16 vCPUs (AMD EPYC).", "HSE06 levels of the 32-atom cell in our DFT code (32 atoms): 17 s on 16 vCPUs (AMD EPYC).", "r²SCAN+rVV10 relaxation of a random cell of 256 atoms in our DFT code, 4 runs (256 atoms): 83 to 146 s each on 32 vCPUs (AMD EPYC, Intel Xeon).", "HSE06 levels of a random cell of 256 atoms in our DFT code, 4 runs (256 atoms): 17 to 18 s each on one H200."]}